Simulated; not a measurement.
{"formula": "NbS3", "space_group": "P2_1/c", "property": "point defect", "of": {"defect": "O on S's site", "site": ["S", "4e", 0.3763, 0.1646, 0.5928]}, "method": {"name": "HSE06 supercell at one k-point, with the atoms held where r²SCAN+rVV10 left them after a search in PBEsol, and corrected for its size", "program": "VASP 6.6.1, with our DFT code for the band gap and the permittivities, and pydefect 0.10.1 for the correction"}, "notes": ["An electron that might trap itself beside it wasn't sought. Only the nearest neighbours are listed, so longer bonds may be left out."], "caution": "Some of these results are doubtful; see the notes after them.", "values": {"host_band_gap_eV": 1.1, "stable_charges": [1, 0, -1], "transition_levels": [{"charges": "+1/0", "above_valence_band_eV": 0.27, "below_conduction_band_eV": 0.83}, {"charges": "0/-1", "above_valence_band_eV": 0.9, "below_conduction_band_eV": 0.19}]}, "structure": {"cell": {"a": 6.755, "b": 4.995, "c": 18.222, "beta": 90.07}, "sites": [["Nb", "4e", 0.0973, 0.1346, 0.1723], ["Nb", "4e", 0.3508, 0.6351, 0.3231], ["S", "4e", 0.1144, 0.6348, 0.2184], ["S", "4e", 0.1328, 0.0729, 0.9184], ["S", "4e", 0.1324, 0.6701, 0.9219], ["S", "4e", 0.3661, 0.135, 0.272], ["S", "4e", 0.3763, 0.1646, 0.5928], ["S", "4e", 0.3772, 0.5673, 0.5937]], "relaxed_in": "r²SCAN+rVV10", "starting_structure": "a calculated one from the Open Quantum Materials Database"}, "ground_state": {"method": "r²SCAN+rVV10", "program": "our DFT code", "energy_above_hull_meV_per_atom": 21, "magnetic_order": "none"}, "notes_on_the_results": {"notes": ["Charges from +2 to −2 were calculated, in a supercell of 128 atoms whose images lie 12.1 Å apart. There, at one mean-value k-point, away from Γ, VASP relaxed 19 defect structures with PBEsol, and then, with r²SCAN+rVV10, the best at each charge that the defect held. A relaxation stops, often at its first step in the second functional, once it is predicted to gain under 4 meV more in the first or 8 meV in the second, and that gain is counted. One that runs out of steps may have up to 50 meV left. The size correction (after Kumagai and Oba) uses a static permittivity of 6.5 to 13.2 by axis. Of three sites it is on the one that is lowest at a charge of 0, by 0.03 and 0.05 eV in PBEsol. Its other charges were started only there, and on another site its levels may differ. Of the six sites that S has, only three were calculated.", "VASP then ran HSE06 on four of the defect's structures and on the perfect cell, with the atoms held. Those are the states that were stable in r²SCAN or might become so, and the hybrid hasn't tested any other charge. The valence-band top is the perfect cell's highest level, moved by r²SCAN's step from its k-point to the true top, and the gap of 1.1 eV is HSE06's by our DFT code.", "As the Fermi level rises through the gap, the defect's charge goes from +1 to 0, then −1. (+1/0) lies 0.27 eV above the valence-band top and 0.83 eV below the conduction-band bottom. (0/−1) lies 0.90 eV above the valence-band top and 0.19 eV below the conduction-band bottom.", "Counting from the valence-band top, the study from r²SCAN+rVV10's energies, in the same gap, has (+1/0) at 0.45 eV; (0/−1) at 0.93 eV.", "At a charge of 0, it has 2 Nb at 2.01 Å, where S had 1 S at 2.01 Å (of which 1 S is now 2.58 Å away), and lies 0.7 Å off the site. At a charge of −1, with one unpaired electron and 70% of the atoms' spin on two Nb, it has 2 Nb at 2.00 Å, where S had 1 S at 2.01 Å (of which 1 S is now 2.65 Å away), and lies 0.7 Å off the site. At a charge of +1, with one unpaired electron and 86% of the atoms' spin on four Nb, it has 2 Nb at 2.00 Å, where S had 1 S at 2.01 Å (of which 1 S is now 2.57 Å away), and lies 0.7 Å off the site.", "At a charge of −2, HSE06 leaves a force of 1.5 eV/Å, net of any in the perfect cell, on an atom of a localised state that misses being stable by 0.38 eV, so that state might gain up to some tenths of an eV by relaxing.", "In r²SCAN another spin lay about as low at a charge of 0. The hybrid wasn't run with that spin, so such a charge may be more stable than it seems here.", "The remaining notes are on the crystal's structure and ground state.", "The crystal lies 21 meV per atom above another structure of this formula, one from the Materials Project in space group P2_1/m.", "In r²SCAN+rVV10, a gap as narrow as this crystal's is often half the real one, or less."], "on_the_method": {"known_error": "This sort of defect wasn't checked systematically, but donors' levels deeper than 0.1 eV were 0.3 eV from measured ones on average, and anion vacancies' 0.5 eV."}}, "run_times": {"this_property": ["Our DFT code, r²SCAN single point (32 atoms, 16 k-points): 17 s on 4 vCPUs (AMD EPYC).", "Our DFT code, r²SCAN single point (32 atoms, 60 k-points): 17 s on 16 vCPUs (AMD EPYC).", "Our DFT code, r²SCAN single point with band energies, 3 runs (32 atoms, 40 k-points): from 16 s (bands at 9 k-points) to 35 s (bands at 97 k-points) on 16 vCPUs (AMD EPYC), summing to 74 s.", "Our DFT code, HSE06 single point with band energies (32 atoms, 24 k-points, bands at 2 k-points): 5.5 min on 32 vCPUs (AMD EPYC).", "Our DFT code, r²SCAN single point with band energies (32 atoms, 36 k-points, bands at 4 k-points): 10 s on 16 vCPUs (AMD EPYC).", "Our DFT code, r²SCAN DFPT Γ-point phonons, permittivity and Born charges with their ground state (32 atoms, 60 k-points, further k-points of its own for the field's response): 9.7 min on 16 vCPUs (AMD EPYC).", "pydefect, finite-size charge corrections, 19 runs: 2 to 5 s each on 4 vCPUs, summing to 61 s.", "Its runs, timed or not, include those on the perfect crystal, and the semilocal search for the defect's structures."]}}